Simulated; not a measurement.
{"formula": "ScGaO3", "space_group": "P6_3/mmc", "property": "Seebeck coefficient against doping and temperature", "of": {"carriers": "holes"}, "method": {"name": "Boltzmann equation at a constant relaxation time, on HSE06's bands with spin–orbit coupling, as our own script fitted them to its levels and r²SCAN's", "program": "The DFT code and BoltzTraP2 26.3.1", "known_error": "In our only tests with gaps over 1 eV in r²SCAN, on three oxides and TiCoSb, whose gaps reach 2.2 eV, it fell short of all 14 measured coefficients, typically by a third. Our checks add no k-points between the lines that a note describes, so a value can occasionally be off by several times what they show, above all where many bands cross near an edge, as in a supercell."}, "notes": ["Each mass is that of one parabolic band with as many holes and the same conductivity or Seebeck coefficient.", "The values without an axis are for grains of all orientations side by side.", "While one sign of carrier conducts, the coefficient depends on how the relaxation time changes with energy, and not on its length. The second set of values has scattering in proportion to the density of states, which in doped crystals missed measurements by more, nearly always falling short, and sometimes had the wrong sign.", "Doping only moves the Fermi level in the static crystal's bands, which is crude at 10²¹ per cm³. Phonon drag and polarons are left out, and whether the crystal can be so doped or so heated isn't calculated.", "The remaining notes are on the crystal's structure and ground state.", "The gap in r²SCAN is typically 20 to 30% too narrow, by our tests."], "caution": "The crystal's structure or ground state is in some doubt; see the notes after the results.", "values": {"net_doping_per_cm3": [1e+18, 1e+19, 1e+20, 1e+21], "seebeck_coefficient_microvolt_per_K": {"300 K": [571, 374, 191, 83], "600 K": [721, 524, 333, 188], "900 K": [830, 632, 436, 259]}, "seebeck_coefficient_with_scattering_by_density_of_states_microvolt_per_K": {"300 K": [508, 312, 129, null], "600 K": [612, 414, 221, 56], "900 K": [695, 497, 300, 120]}, "seebeck_coefficient_by_axis_microvolt_per_K": {"a": {"300 K": [571, 375, 192, 80], "600 K": [710, 512, 321, 168], "900 K": [807, 609, 413, 234]}, "c": {"300 K": [570, 373, 189, null], "600 K": [738, 540, 351, null], "900 K": [null, null, null, null]}}, "conductivity_over_relaxation_time_1e18_per_ohm_m_s": {"300 K": [0.023, 0.23, 2.2, 17], "600 K": [0.017, 0.17, 1.7, 14], "900 K": [0.012, 0.12, 1.2, 11]}, "conductivity_over_relaxation_time_by_axis_1e18_per_ohm_m_s": {"a": {"300 K": [0.021, 0.21, 2.0, 16], "600 K": [0.015, 0.15, 1.5, 12], "900 K": [0.01, 0.1, 1.0, 8.8]}, "c": {"300 K": [0.027, 0.27, 2.6, null], "600 K": [0.021, 0.21, 2.0, null], "900 K": [null, null, null, null]}}, "fermi_level_below_the_valence_band_top_eV": {"300 K": [-0.11, -0.04, 0.03, 0.15], "600 K": [-0.29, -0.17, -0.04, 0.1], "900 K": [-0.52, -0.34, -0.16, 0.03]}, "conductivity_mass_in_electron_masses": {"300 K": [1.2, 1.2, 1.3, 1.6], "600 K": [1.6, 1.6, 1.7, 2.1], "900 K": [2.3, 2.3, 2.3, 2.5]}, "seebeck_mass_in_electron_masses": {"300 K": [1.8, 1.8, 1.9, 2.9], "600 K": [2.9, 2.9, 3.1, 4.3], "900 K": [4.5, 4.5, 4.6, 5.3]}, "highest_power_factor_over_relaxation_time_1e10_W_per_m_K2_s": {"300 K": 12, "600 K": 49, "900 K": 74}, "doping_at_that_power_factor_per_cm3": {"300 K": 1e+21, "600 K": 1e+21, "900 K": 1e+21}, "seebeck_coefficient_at_that_power_factor_microvolt_per_K": {"300 K": 83, "600 K": 188, "900 K": 259}, "with_a_coefficient_of_at_least_100_microvolt_per_K": {"highest_power_factor_over_relaxation_time_1e10_W_per_m_K2_s": {"300 K": null}, "doping_at_that_power_factor_per_cm3": {"300 K": null}, "seebeck_coefficient_at_that_power_factor_microvolt_per_K": {"300 K": null}}, "gap_of_these_bands_eV": 4.71}, "structure": {"cell": {"a": 3.286, "c": 11.755}, "sites": [["Sc", "2a", 0, 0, 0], ["Ga", "2c", "1/3", "2/3", 0.25], ["O", "2b", 0, 0, 0.25], ["O", "4f", "1/3", "2/3", 0.0841]], "relaxed_in": "r²SCAN", "starting_structure": "a calculated one from the Alexandria database"}, "ground_state": {"method": "r²SCAN", "program": "dft", "energy_above_hull_meV_per_atom": 14, "magnetic_order": "none"}, "notes_on_the_results": {"notes": ["The bands are r²SCAN's, corrected by a fit to HSE06's own levels at 44 k-points. Near the edges the fit misses a point that is left out of it by about 4 meV, on average.", "The bands have a gap of 4.71 eV.", "Within 0.3 eV of their top, the valence bands have maxima at K (2 valleys), at Γ (one valley, 0.11 eV lower), at a point near k = (0.08, 0.07, 0.5) (one valley, 0.24 eV lower) and at a point near k = (0.17, 0.16, 0) (6 valleys, 0.25 eV lower). Here k is in the reciprocal axes of the conventional cell. Valleys with a barrier of under 15 meV between them count as one. Where two bands cross, the interpolation can make the crossing look like a valley.", "The sums count the calculated bands' states within 1.2 eV of the band edges, with BoltzTraP2's limit on the Fermi function's argument (fd._FD_XMAX) set to 60. For the second set, our script finds the mean squared velocity at each energy in bins of 0.005 meV, on up to eight randomly shifted k-meshes.", "BoltzTraP2 interpolated the bands from 198 k-points that symmetry leaves distinct, and misses further points near the edges by about 3 meV. The crystal's lattice planes lie up to 11.8 Å apart, so each k-point near a band edge was put on a line of 16 across the zone, at right angles to those planes. As a check, the sums were repeated with lines of half as many, and with a Fourier series that is smoother from one line to the next, each time with other random shifts. That changes the given tables of Seebeck coefficients and conductivities by 5% or less, with a coefficient's size taken as at least 86 μV/K and at most 500. Any that it changes by over 5%, or doesn't give, is null, as is an axis's coefficient wherever its conductivity is. So is any mass or power factor that rests on one, or itself changes by over 10%, or whose best doping isn't settled.", "The highest power factor is sought among the dopings of 10¹⁷ to 10²¹ per cm³ that give the coefficient the carriers' own sign, and leave the Fermi level within 0.5 eV of the gap. At 300, 600 and 900 K it is still rising at one of those limits. At 300 K its coefficient is under 100 μV/K in size, so the carriers' own conduction of heat would leave a poor thermoelectric.", "The remaining notes are on the crystal's structure and ground state.", "The crystal lies 14 meV per atom above another structure of this formula, one from the Materials Project in space group P6_3cm."]}, "run_times": {"this_property": ["r²SCAN+SOC single point with band energies, 2 runs (10 atoms, 98 k-points): 9 s (bands at 48 k-points) and 10 s (bands at 62 k-points) on 16 vCPUs (AMD EPYC).", "r²SCAN+SOC single point with band energies (10 atoms, 98 k-points, bands at 10 k-points): 12 s on 4 vCPUs (AMD EPYC).", "Gaussian-process model of a hybrid's correction to the bands, 3 runs: 2 s each on 4 vCPUs (AMD EPYC), summing to 6 s.", "HSE06+SOC single point with band energies, 2 runs (10 atoms, 50 k-points, light settings): 48 s (bands at 15 k-points) and 54 s (bands at 19 k-points) on 16 vCPUs (AMD EPYC).", "r²SCAN+SOC single point with band energies (10 atoms, 98 k-points, bands at 130 k-points): 44 s on 16 vCPUs (Intel Xeon).", "BoltzTraP2, band interpolation and Boltzmann transport, 3 runs (10 atoms, 8 bands): from 15 s (110 irreducible k-points) to 19 s (198 irreducible k-points) on 4 vCPUs (AMD EPYC), summing to 52 s.", "BoltzTraP2, band interpolation and search for valleys (10 atoms, 8 bands, 74 irreducible k-points): 2 s on 4 vCPUs (AMD EPYC).", "Together these used 49 vCPU-minutes."]}}